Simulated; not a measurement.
{"formula": "GeSi", "space_group": "F-43m", "property": "surface energy and band edges", "of": {"face": "(1 0 0)", "terminations": ["Si, with Ge at 1.39 Å beneath it as cut", "Ge, with Si at 1.39 Å beneath it as cut"]}, "method": {"name": "r²SCAN on a slab, with HSE06 for the band edges that are marked so", "program": "dft", "known_error": "In our tests on ten faces, ionisation energies were on average 0.4 eV off in HSE06 and 0.8 in r²SCAN, and up to 1.1 and 1.7 too low (MgO), and seven faces' affinities 0.3 and 0.4 eV off on average, and up to 0.9 and 1.2; the surface energy is untested."}, "notes": ["The band edges are the crystal's own, and leave out the face's states in the gap, which either side may hold.", "The cut breaks 13.0 Ge–Si (2.40 Å) bonds per nm², for the two new faces together.", "The slab's two sides differ, so its energy and stress are their means, and any pair of numbers is in the order of the terminations.", "The slab is bare and stoichiometric. A learned potential (PET-OMat) chose its cut and starting positions, from which r²SCAN relaxed it, with its middle held. A reconstruction may have been missed."], "caution": "Some of these results are doubtful; see the notes after them.", "values": {"mean_surface_energy_J_per_m2": 1.32, "ionisation_energy_eV": [4.97, 4.87], "electron_affinity_eV": [4.2, 4.1], "ionisation_energy_hse06_eV": [5.16, 5.02], "electron_affinity_hse06_eV": [4.06, 3.93], "empty_surface_states_below_conduction_bottom_eV": 0.64, "mean_tensile_surface_stress_averaged_over_directions_N_per_m": 0.4, "outer_atoms_move_out_from_slab_middle_A": [{"Si": {"least": -0.64, "greatest": 0.07}}, {"Ge": {"least": -0.52, "greatest": 0.18}}]}, "structure": {"cell": {"a": 5.545}, "sites": [["Ge", "4a", 0, 0, 0], ["Si", "4c", 0.25, 0.25, 0.25]], "relaxed_in": "r²SCAN", "starting_structure": "a calculated one from the Materials Project", "slab": {"atoms": 32, "thickness_A": 22.2, "surface_cell": {"a": 3.92, "b": 7.84, "gamma": 90.0}}}, "ground_state": {"method": "r²SCAN", "program": "dft", "energy_above_hull_meV_per_atom": 13, "magnetic_order": "none"}, "notes_on_the_results": {"notes": ["Relaxing forms new Si–Si bonds of 2.29 Å, and doubles the face's cell.", "It moves Si atoms by up to 1.4 Å, so the values are of a face that has rearranged, and may no longer end as it was cut.", "The slab has a gap of at most 0.2 eV, because its faces have states of their own or charge passes between them. Moments or a larger reconstruction could widen the gap and lower the energy.", "The remaining notes are on the crystal's structure and ground state.", "At its size, the gap in r²SCAN is typically 20 to 40% too narrow, by our tests, and can be under half the real one."]}, "run_times": {"this_property": ["The learned potential PET-OMat, first guess at the structure, which DFT may not use (2 atoms): 9 s on 4 vCPUs (AMD EPYC).", "The learned potential PET-OMat, screening and relaxations of candidate slabs, 3 runs (at most 128 atoms): from 26 s (1 face) to 75 s (7 faces) on 16 vCPUs, summing to 2.1 min.", "r²SCAN single point, 4 runs (cell with vacuum): from 16 s (32 atoms, 32 k-points) to 38 s (22 atoms, 140 k-points) on 16 vCPUs (AMD EPYC), summing to 1.7 min.", "r²SCAN single point, 14 runs: from 7 s (2 atoms, 704 k-points) to 1.9 min (24 atoms, 32 k-points, cell with vacuum) on 4 vCPUs, summing to 7.1 min.", "r²SCAN relaxation in a fixed cell, 4 runs (cell with vacuum): from 10 s (10 atoms, 36 k-points, 4 steps) to 71 s (16 atoms, 70 k-points, 5 steps) on 4 vCPUs, summing to 2.9 min.", "r²SCAN relaxation in a fixed cell, 4 runs (cell with vacuum): from 7 s (10 atoms, 100 k-points, 3 steps) to 36 s (32 atoms, 18 k-points, 7 steps) on 16 vCPUs (AMD EPYC), summing to 88 s.", "r²SCAN single point with band energies (32 atoms, 32 k-points, bands at 26 k-points, cell with vacuum): 60 s on 16 vCPUs (AMD EPYC).", "r²SCAN single point with band energies, 2 runs (2 atoms, bands at 1 k-point): 4 s (7×7×7 k-mesh) and 4 s (432 k-points) on 4 vCPUs (AMD EPYC).", "HSE06 single point with band energies (2 atoms, 7×7×7 k-mesh, bands at 2 k-points): 5 s on 16 vCPUs (AMD EPYC).", "HSE06 single point, 3 runs (cell with vacuum): from 22 s (10 atoms, 36 k-points) to 3.6 min (24 atoms, 15 k-points) on 16 vCPUs (AMD EPYC), summing to 7.2 min.", "Together these used 4.3 vCPU-hours.", "These runs were for 3 cuts of its faces together."]}}